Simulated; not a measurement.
{"step": "Mo(N(CH3)2)4* → Mo(CH3NCH2)(N(CH3)2)3* + H*", "covered_by": "C*, 16 in the cell, or 9.1 a nm²", "face": "Mo(110)", "about": "Part of a network of reactions for the thermal atomic layer deposition of Mo on itself. The slab was cut from the crystal at rev-vdW-DF2's lattice (a = 3.149 Å), and is 6.7 Å thick, with its lowest 50% of atoms held. In rev-vdW-DF2's tests of this slab with Cl, CO and an adatom, a finer k-mesh than the energies' moved an energy of adsorption by up to 0.03 eV (1.5%), a wider cell (where the site was the same) by 0.02 eV (0.8%), and more held layers by 0.02 eV (0.9%), where the percentages are of those energies' mean size. ", "method": "Plane-wave PAW DFT in our DFT code. rev-vdW-DF2 made the structures and vibrations, from starts that learned potentials proposed, and r²SCAN+rVV10, optB88-vdW and RPBE are single points on those structures. optB88-vdW is close kin to rev-vdW-DF2, so their agreement shows little. RPBE has no dispersion, so it binds large fragments too weakly, to the slab and to each other. A star marks what is adsorbed. Energies are electronic, with no zero-point energy unless they say so. PET-MAD ran with D3 dispersion. The slab is Mo100, with its lowest 50 atoms held, in a cell of 1.75 nm² by 27.5 Å, with a dipole correction. Its k-mesh is 2×2 shifted for structures and 3×3 for energies, which are extrapolated from a Gaussian smearing of 0.2 eV. Each energy had a search for lower electronic states. rev-vdW-DF2's also tested for a magnet, and the other methods have spin only where it found one. In a bond or a structure the slab's atoms are marked (s) and the layer's (l), and z is from the slab's highest atom under the layer alone. Atoms count as bonded within 1.22 times the sum of their covalent radii plus 0.1 Å, and hollows of different stacking aren't told apart. Wavenumbers are with the slab held still, so by the reduced mass the stretch of a bond to one of its atoms is too low, by up to about half where that atom is much the lighter. The layer is held still too, so the stretch of a heavy atom's bond to one of its light atoms can be several times too low. The layer's copies are spectators, and whatever the equation names is added to them. Every structure has that same count, which stay whole on the slab but are arranged anew, and its energy is taken against the layer alone, as its own search arranged it, which needn't be the lowest way. What is added can squeeze the spectators into the rest of a small cell, which can cost more than on a wide face at this coverage. Only a metal atom that is added, bare or in a complex, may bond to spectators, and not if one of its ligands is their like. Any other bond to one counts as another species, and so as another step. Whether such a layer would form, or last at a process's temperature, isn't tested here. Each reactant and product is at its lowest found, in a cell of its own with the whole layer. But Mo(N(CH3)2)4* was sought by landing the free molecule, so a lower form may lie behind a barrier. A path may pass through such a form, and the values still count from the given one.", "the_layer_alone_in_rev-vdW-DF2": {"copies_by_their_bonds": {"C to 5 Mo": 7, "C to 4 Mo": 4, "C to 3 Mo": 3, "C to 7 Mo": 1, "C to 6 Mo": 1}, "copies_under_a_slab_atom": 5, "it_rebuilds_the_face": "It moves atoms of the slab by up to about 1.6 Å."}, "search": "The learned potential PET-MAD began 18 scans and 40 guesses with the bonds half made, tried tops in 112 further arrangements of the spectators, and refined the lowest. DFT tried 2 of its lowest paths, and a lower one may exist. Moves between sites, of the spectators too, are taken to be faster than the step.", "known_errors": ["Against 15 barriers of small molecules on Ru, Rh, Ir and NiAl, derived from measurements (three are those of functionals that match molecular beams, one of them RPBE), the mean absolute error was 0.41 eV (46% of the mean size) in rev-vdW-DF2, 0.50 (55%) in r²SCAN+rVV10, 0.35 (39%) in optB88-vdW and 0.16 (18%) in RPBE. On average rev-vdW-DF2 put the 7 from the gas 0.56 eV (77%) too low, the 5 splittings on the surface 0.29 eV (31%) too low and the 3 recombinations 0.28 eV (22%) too high. In rev-vdW-DF2, 29 differences between them of over 0.2 eV (0.87 on average) were 58% off, and 86% had the right sign. So rev-vdW-DF2 missed our pass mark (0.2 eV and 25%, with differences under 50% off and 85% right in sign). RPBE met it. Trends between faces are barely tested. No measured case had a halogen, a precursor or a large ligand, or was on Mo or a silicide.", "In all 26 whole reactions that were checked against tabulated enthalpies (of metal halides, carbonyls and RuO₄), all four methods put the way from the gaseous precursor to the film too far uphill, by a mean 1.6 to 1.9 eV a molecule (47% to 57% of the mean size). Their spread doesn't show this error, and how it's shared among the steps is unknown.", "That check is of clean faces. Among spectators only two values were checked, water's binding among O on Ru and CO's barrier to burning among O on Rh (with 0.44 of a layer, against the measured 0.5), and the mean absolute error was 0.18 eV (20% of the mean size) in rev-vdW-DF2, 0.33 (37%) in r²SCAN+rVV10, 0.18 (21%) in optB88-vdW and 0.27 (30%) in RPBE. These are too few for a pass.", "A lower arrangement may exist. A fragment that is no step's reactant has seldom had such a start.", "Of 161 random states and tops on covered faces, a search twice as long from another seed found one lower by over 0.1 eV for 29 (18%), by 1.12 eV at most, and only a higher one for 25. It found one for 1 of the 2 that had none.", "In 14 random cases with no spin in the narrower cells, VASP's r²SCAN+rVV10 gave the saddles' heights over their two ends within 0.008 eV of this program's on average (1.0% of their mean size), and 0.04 eV at worst."], "outcome": "The top is a saddle that was converged on DFT's forces, with a negative curvature along its mode. DFT relaxations from its two sides gave the structures before and after it. Those could stop at 0.05 eV/Å, so either may be a shelf and no true minimum.", "top_above_the_free_molecule_eV": {"clean": {"rev-vdW-DF2": -3.62, "r²SCAN+rVV10": -3.97, "optB88-vdW": -3.53, "RPBE": -0.26}}, "top_above_the_products_eV": {"clean": {"rev-vdW-DF2": 1.6, "r²SCAN+rVV10": 1.73, "optB88-vdW": 1.53, "RPBE": 1.33}}, "reaction_energy_eV": {"covered": {"rev-vdW-DF2": -0.04, "r²SCAN+rVV10": -0.01, "optB88-vdW": 0.0, "RPBE": -0.35, "range": "0.35 eV, of values near zero (0.04 eV without RPBE)", "signs": "too near zero to tell"}}, "entrance": "PET-MAD pressed the molecule through the layer onto the slab and lifted it off in several ways, and DFT relaxed only the highest point of the lowest one or two, with the height of its centre held and springs that keep its bonds from stretching far, which can raise it. A point whose layer then moved by over 0.8 Å is passed over, so the easiest way in may be lower. It lay 3.7 Å from the slab, and at -1.04 eV against the free molecule in rev-vdW-DF2. So no clear barrier over the gas was seen, but the potential may hide one further in.", "rates": {"about": "By transition-state theory, at kT/h over the highest in free energy of the top and the two sides, with no tunnelling, diffusion or count of equivalent paths. Where two fragments meet, a constant is per site, and is to be multiplied by both coverages. The adsorbate's atoms vibrate harmonically on a rigid slab, with imaginary modes and those under 50 cm⁻¹ raised to that, which understates the entropy of what is loosely bound. They leave out the layer's own vibrations and the entropy of its arrangements.", "°C": [200, 300, 400], "from_the_gas": {"about": "Of an ideal gas that is trapped at every collision, and then either leaves or takes this step, on 15 sites a nm². It assumes a free way to where the path begins, which may be a ready hole in the layer, so the real chance may be orders of magnitude lower.", "collisions_per_site_and_s_at_10_Pa": [4900.0, 4400.0, 4100.0], "log10_chance_per_collision_if_the_way_in_is_free": {"rev-vdW-DF2": [0.0, 0.0, 0.0], "r²SCAN+rVV10": [0.0, 0.0, 0.0], "optB88-vdW": [0.0, 0.0, 0.0], "RPBE": [-0.2, -1.5, -2.6], "range": [0.2, 1.5, 2.6], "range_without_RPBE": [0.0, 0.0, 0.0]}}}, "in_rev-vdW-DF2": {"apart": {"Mo(N(CH3)2)4*": "Mo to 3 Mo; C to 1 Mo; N to 1 Mo (×3)", "Mo(CH3NCH2)(N(CH3)2)3*": "Mo to 2 Mo; C to 1 Mo; N to 1 Mo (×2); Mo to a spectator's C", "H*": "H to 2 Mo"}, "along_the_path": {"before": {"eV_against_the_top_on_the_structures_mesh": -0.79, "parting_C29–H30_Å": 1.1, "bonded": "Mo to 3 Mo; N to 1 Mo (×3)"}, "top": {"eV_against_the_top_on_the_structures_mesh": 0.0, "parting_C29–H30_Å": 1.59, "bonded": "Mo to 3 Mo; N to 1 Mo (×3); C to 1 Mo; H to 2 Mo"}, "after": {"eV_against_the_top_on_the_structures_mesh": -0.46, "parting_C29–H30_Å": 2.38, "bonded": "Mo to 3 Mo; N to 1 Mo (×3); C to 1 Mo; H to 3 Mo"}}, "at_the_top": {"bonds_to_the_slab_Å": {"Mo1–Mo(s)": [2.6, 2.9, 3.1], "N6–Mo(s)": [2.14], "N15–Mo(s)": [2.11], "C29–Mo(s)": [2.49], "H30–Mo(s)": [1.84, 2.12], "N33–Mo(s)": [2.23]}, "own_bonds_Å": {"Mo1–N6": 2.11, "C2–N6": 1.48, "N6–C7": 1.48, "Mo1–N15": 2.12, "C11–N15": 1.48, "N15–C16": 1.48, "Mo1–N24": 2.04, "C20–N24": 1.46, "N24–C25": 1.45, "Mo1–N33": 2.1, "C29–N33": 1.45, "N33–C34": 1.48}, "bader_charge_e": -0.53, "bader_charges_e": {"Mo1": 1.36, "C2": 0.3, "N6": -1.07, "C7": 0.29, "C11": 0.29, "N15": -1.05, "C16": 0.29, "C20": 0.32, "N24": -1.04, "C25": 0.34, "C29": 0.14, "N33": -1.11, "C34": 0.25}, "work_function_eV": {"the_layer_alone": 5.06, "with_it": 3.63}, "wavenumbers_cm-1": "943i 61 65 74 96 110 123 130 145 151 156 167 182 184 199 207 217 237 248 251 267 276 282 288 310 315 325 332 346 355 367 407 484 496 504 508 518 523 542 647 679 881 889 894 914 962 988 993 1020 1050 1054 1058 1069 1073 1092 1099 1100 1110 1116 1118 1125 1186 1189 1192 1210 1370 1374 1374 1380 1390 1396 1398 1403 1410 1412 1415 1419 1423 1425 1430 1432 1437 1440 1446 1453 1457 1461 1587 2861 2869 2870 2889 2891 2903 2911 2920 2926 2938 2950 2960 2974 2981 2992 2993 3017 3018 3028 3047 3051 3056 3108", "to_the_nearest_spectators_Å": ["H35–C(l) 2.06", "N6–C(l) 2.76", "N15–C(l) 2.79"]}}, "notes": ["Some of the clean face's values are from a cell of another width."], "doubts": ["Some of these results are doubtful; see the notes after them."], "notes_on_the_results": {"doubts": ["Mo(N(CH3)2)4*, with the layer, moves an atom of the slab by about 2.15 Å, so it doesn't simply lie on the face as that was cut.", "On PET-MAD 6 of 56 starts of Mo(N(CH3)2)4* broke up, so it may split where it reaches the slab, as most of those starts put it in a ready hole in the layer. Its state is only the lowest that stayed whole.", "H*, with the layer, moves an atom of the slab by about 1.93 Å, so it doesn't simply lie on the face as that was cut.", "The top, with the layer, moves an atom of the slab by about 1.61 Å, so it doesn't simply lie on the face as that was cut."]}, "run_times": ["a search for a fragment's layers with the learned potential PET-MAD (129 atoms): 6,055 s on 16 vCPUs (AMD EPYC).", "anneals by molecular dynamics, and relaxations with a learned potential, and not DFT (116 atoms): 157 s on one shared H100.", "relaxations with a learned potential, and not DFT (116 atoms): 2 s on one shared H100.", "rev-vdW-DF2 relaxation of a slab in our DFT code, 5 runs (116 atoms): 138 to 684 s each on 16 vCPUs (AMD EPYC, Intel Xeon).", "rev-vdW-DF2 single point on a slab in our DFT code, with a search for lower electronic states, 3 runs (116 atoms): 83 to 2,263 s each on 16 vCPUs (Intel Xeon).", "a search for a fragment's poses with the learned potential PET-MAD (137 atoms): 849 s on 16 vCPUs (AMD EPYC).", "a search for a step's saddles with the learned potential PET-MAD, 2 runs (137 to 153 atoms): 700 to 2,439 s each on 16 vCPUs (AMD EPYC, Intel Xeon).", "a search for a fragment's poses among spectators with the learned potential PET-MAD (153 atoms): 1,838 s on 16 vCPUs (AMD EPYC).", "rev-vdW-DF2 search for a saddle and its ends in our DFT code, with the learned potential PET-MAD choosing the steps (153 atoms): 7,978 s on 16 vCPUs (Intel Xeon).", "a run of our DFT code that needed more memory, 3 runs (116 to 153 atoms): 216 to 704 s each on 16 vCPUs (AMD EPYC, Intel Xeon).", "rev-vdW-DF2 single point on a slab in our DFT code, with a search for lower electronic states, 3 runs (116 to 153 atoms): 356 to 448 s each on 32 vCPUs (AMD EPYC, Intel Xeon).", "r²SCAN+rVV10 single point on a slab in our DFT code, with a search for lower electronic states, 3 runs (116 to 153 atoms): 250 to 561 s each on 16 vCPUs (AMD EPYC, Intel Xeon).", "optB88-vdW single point on a slab in our DFT code, with a search for lower electronic states, 3 runs (116 to 153 atoms): 133 to 458 s each on 16 vCPUs (AMD EPYC, Intel Xeon).", "RPBE single point on a slab in our DFT code, with a search for lower electronic states, 3 runs (116 to 153 atoms): 141 to 264 s each on 16 vCPUs (AMD EPYC, Intel Xeon).", "rev-vdW-DF2 force constants of an adsorbate by finite differences in our DFT code, 7 runs (153 atoms): 1,513 to 4,024 s each on 16 vCPUs (AMD EPYC, Intel Xeon)."]}